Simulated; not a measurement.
{"material": "amorphous Si₇₇La₂₃ oxide", "nominal_atomic_percent": {"La": 7.97, "O": 65.34, "Si": 26.69}, "how_its_cells_were_made": "The learned potential PET-MAD-S 1.6 cooled 6 melts of about 100 atoms (starting temperature 3900 to 4200 K) at 86 to 92 K/ps, with its pressure corrected to DFT's, to 45% of their starting temperature, and then to 300 K in a few ps. VASP, in r²SCAN+rVV10 without spin, then relaxed each glass's atoms and volume at 0 K. Springs kept the hot anions from pairing. So fast a quench leaves more disorder than a real glass has, and the composition may really crystallise or unmix.", "cell": "Number 5 of 6. One cell's values scatter about the glass's.", "atoms_in_the_cell": {"La": 8, "O": 66, "Si": 27}, "structure": {"method": "A learned potential's quench, last relaxed in r²SCAN+rVV10 by our DFT code.", "cubic_cell_side_angstrom": 11.353, "positions_angstrom": {"La": [[4.18, 5.82, 1.1], [7.59, 2.44, 6.11], [1.07, 10.53, 7.37], [2.3, 3.6, 4.37], [10.39, 2.1, 3.39], [7.5, 0.54, 0.59], [9.31, 8.15, 8.15], [3.86, 8.65, 4.04]], "O": [[10.9, 7.1, 1.62], [9.49, 3.56, 10.39], [11.01, 9.46, 0.38], [7.71, 0.8, 9.59], [2.06, 11.12, 1.3], [0.09, 9.05, 9.09], [7.82, 4.62, 6.04], [3.31, 9.59, 8.7], [2.12, 2.06, 0.06], [7.76, 11.23, 7.0], [9.52, 5.7, 4.39], [0.1, 6.0, 6.29], [2.93, 3.93, 1.98], [0.73, 5.85, 3.68], [7.65, 4.09, 8.6], [8.13, 2.88, 3.76], [1.17, 6.22, 8.69], [5.94, 6.01, 7.63], [0.03, 3.15, 5.36], [6.63, 9.88, 0.99], [2.08, 6.42, 1.33], [4.36, 6.13, 3.36], [10.12, 10.03, 6.78], [5.65, 10.92, 8.62], [9.2, 8.97, 2.28], [1.63, 9.35, 5.42], [4.48, 3.12, 0.02], [8.57, 10.14, 4.6], [4.44, 7.46, 5.94], [8.53, 5.49, 0.56], [4.43, 2.75, 8.6], [2.07, 8.8, 10.87], [1.45, 8.29, 3.07], [7.85, 9.53, 9.01], [3.38, 5.5, 7.41], [10.84, 7.93, 4.7], [6.36, 1.51, 2.29], [4.97, 4.85, 5.44], [4.8, 8.9, 10.7], [6.91, 6.3, 4.26], [5.47, 1.76, 6.43], [3.78, 1.47, 2.02], [0.74, 3.85, 7.74], [5.96, 4.16, 2.92], [2.99, 2.71, 6.23], [3.39, 0.58, 7.72], [10.31, 3.62, 1.59], [10.05, 5.36, 8.49], [4.58, 8.24, 1.83], [0.46, 1.25, 7.28], [7.6, 6.48, 9.6], [5.55, 4.83, 9.93], [1.07, 11.15, 10.24], [2.97, 4.58, 9.87], [3.66, 0.2, 10.39], [6.49, 7.23, 0.51], [3.51, 7.04, 9.57], [11.06, 10.29, 3.68], [9.23, 0.25, 2.37], [8.47, 7.19, 6.31], [7.78, 3.15, 1.09], [9.75, 2.89, 7.67], [1.55, 1.56, 3.34], [9.5, 1.03, 5.47], [3.27, 10.79, 3.67], [9.05, 7.89, 11.21]], "Si": [[4.09, 2.0, 7.14], [4.35, 3.7, 9.86], [9.04, 10.92, 5.98], [9.45, 10.26, 3.23], [7.89, 6.76, 11.19], [6.67, 5.35, 8.87], [0.58, 9.05, 4.27], [8.16, 5.99, 5.31], [4.1, 11.04, 8.89], [10.05, 8.35, 1.06], [2.63, 0.5, 2.69], [7.3, 10.98, 8.59], [5.62, 5.36, 4.01], [9.26, 3.93, 8.83], [0.18, 5.34, 7.77], [2.73, 5.83, 8.85], [3.28, 2.67, 1.07], [7.03, 2.91, 2.58], [0.67, 9.56, 10.49], [5.66, 8.69, 0.73], [4.69, 6.04, 6.58], [10.92, 6.32, 4.78], [2.23, 0.45, 11.19], [0.98, 6.87, 2.34], [3.41, 8.59, 9.99], [9.13, 3.97, 0.6], [11.27, 2.67, 6.91]]}}, "density": {"method": "The volume that VASP's r²SCAN+rVV10 gave after the learned potential's quench.", "known_error": "It was 4% from the measured density (root mean square) in 45 oxide glasses and dense films.", "g_per_cm3": 3.32}, "thermal_conductivity": {"method": "Calculated by the harmonic theory of Allen and Feldman, in r²SCAN+rVV10 without spin, by our plane-wave PAW DFT code. That relaxed the cell's atoms again at its volume, to 0.003 eV/Å, and found its force constants by perturbation theory, at 500 eV and Γ. They were interpolated to 4×4×4 wavevectors, with the long-ranged forces of the Born charges. A mode's diffusivity sums its couplings to the others by the heat flux, and we gave that sum's delta function a Gaussian's standard deviation of 1.4 meV, which is four spacings of the lower half of the modes. The modes have Bose–Einstein statistics, and the structure is frozen at every temperature. Anharmonicity, the long free paths of sound waves, any electrons' heat and a film's interfaces are left out.", "known_error": "It usually reads low, and it failed its check on films. For about 55 bulk oxide glasses at room temperature, it gave a median 0.8 of the measured value, and 0.65 to 1.1 for eight in ten. About a quarter of those were measured as diffusivities, which we multiplied by our own heat capacities. For 19 oxide and nitride films the median was 0.8 too, but that range was 0.5 to 1.6, and it predicted the changes between one laboratory's films no better than assuming none. In–Zn and In–Ga–Zn oxides read 0.45 to 0.75, and no oxide of Hf or Zr could be checked. Other temperatures are nearly unchecked, and the cold values can be much lower still, as Si₃N₄'s was at 100 K.", "at_300_k_w_per_m_k": 0.662, "along_x_y_and_z_at_300_k_w_per_m_k": [0.65, 0.63, 0.705], "by_temperature_w_per_m_k": {"100 K": 0.354, "150 K": 0.471, "200 K": 0.554, "250 K": 0.615, "300 K": 0.662, "400 K": 0.728, "500 K": 0.771, "600 K": 0.8}}, "dielectric_response": {"method": "Perturbation theory in r²SCAN+rVV10 by our DFT code, on a shifted 2×2×2 mesh, with the ions' part from the harmonic modes at Γ. One soft mode can dominate that part in a cell.", "known_error": "These weren't themselves checked against measurements. In 356 oxide cells both constants were a median 2% above those of a method in VASP, whose static constant erred by about 25% against measured oxides. That one was 1.6 to 1.8 times too high for five of nine films with much La or Zr, and only 0.4 to 0.6 of the four highest measured constants, those of Nb₂O₅, SrTa₂O₆, LaLuO₃ and a bismuth borate.", "electronic_dielectric_constant": 2.63, "static_dielectric_constant": 6.98, "mean_born_charges_e": {"La": 3.87, "O": -1.81, "Si": 3.27}}, "run_times": ["r²SCAN+rVV10 relaxation, perturbation theory with a field and Allen–Feldman sums in our DFT code (101 atoms): 574 s on 16 vCPUs (AMD EPYC)."]}